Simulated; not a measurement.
{"formula": "VNi2P3", "space_group": "Pmc2_1", "property": "band gap", "method": {"name": "HSE06, without phonons or spin–orbit coupling", "program": "dft", "known_error": "In our tests HSE06 closed several narrow gaps, of up to 0.3 eV, and an optical one of 0.75 eV. A zero can also be false where the real crystal has a lower symmetry."}, "values": {"band_gap_eV": 0.0}, "structure": {"cell": {"a": 3.223, "b": 8.72, "c": 5.2}, "sites": [["V", "2a", 0, 0.1091, 0], ["Ni", "2a", 0, 0.2234, 0.4998], ["Ni", "2b", 0.5, 0.4755, 0.5137], ["P", "2a", 0, 0.3798, 0.8316], ["P", "2b", 0.5, 0.0717, 0.6639], ["P", "2b", 0.5, 0.2837, 0.2036]], "relaxed_in": "r²SCAN", "starting_structure": "a calculated one from the Alexandria database"}, "ground_state": {"method": "r²SCAN", "program": "dft", "energy_above_hull_meV_per_atom": 44, "band_gap_eV": 0.0, "magnetic_order": "none"}, "run_times": {"this_property": ["HSE06 single point with band energies (12 atoms, 135 k-points, bands at 12 k-points): 3.5 min on 16 vCPUs (AMD EPYC)."]}}